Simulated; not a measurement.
{"formula": "CrN", "space_group": "Pmmn", "property": "the elastic constants, and the bulk, shear and Young's moduli", "method": {"name": "small strains, starting from the crystal as relaxed in vdW-DF3-opt2", "program": "VASP 6.6.1", "run_in": "vdW-DF3-opt2", "as_run": ["VASP strained the relaxed crystal, in vdW-DF3-opt2."], "by_quantity": ["elastic constant C₁₁, elastic constant C₁₂, elastic constant C₁₃, elastic constant C₃₃, elastic constant C₄₄, elastic constant C₆₆: vdW-DF3-opt2; in the listed cell's axes, as a mean over any domains of the calculated Pmmn structure"], "in_general": "The cell is strained slightly along each independent direction, its atoms are relaxed, and the elastic constants are read from the stresses, in the ground state's own method and magnetic order. The moduli are Hill's means for a dense polycrystal at 0 K. They say how a perfect crystal gives at first, and nothing of when it yields or breaks. Our DFT code, VASP or ABINIT gives the forces and stresses, and our own scripts fit the constants to them. Outside our DFT code they also relax the atoms, and they correct VASP's stress for its cutoff."}, "notes": ["VASP strained the relaxed crystal, in vdW-DF3-opt2."], "values": {"bulk_modulus_in_GPa": 266, "shear_modulus_in_GPa": 154, "Young's_modulus_in_GPa": 386}, "structure": {"origin_choice": 2, "cell": {"a": 2.979, "b": 4.052, "c": 2.834}, "sites": [["Cr", "2a", 0.25, 0.25, 0.2022], ["N", "2b", 0.25, 0.75, 0.2877]], "relaxed_in": "vdW-DF3-opt2", "starting_structure": "a measured one from the Crystallography Open Database"}, "notes_on_the_results": {"notes": ["Elastic constants in GPa (atoms relaxed under strains of about 2%, x along a and y in the plane of a and b): C₁₁ = 553, C₁₂ = 106, C₁₃ = 215, C₂₂ = 537, C₂₃ = 106, C₃₃ = 456, C₄₄ = 88.8, C₅₅ = 241, C₆₆ = 121.", "A polycrystal, by Hill's mean: bulk modulus 266 GPa, shear modulus 154 GPa, Young's modulus 386 GPa, Poisson's ratio 0.26."]}, "run_times": {"this_calculation": ["The learned potential PET-OMat, finite-difference Hessian to precondition DFT's relaxation, 7 runs (8 atoms): 9 s each on 4 vCPUs (AMD EPYC), summing to 63 s.", "VASP, vdW-DF3-opt2 relaxation in a fixed cell for the elastic constants, 7 runs (8 atoms, 4,692 k-points, spin-polarised): from 30 min (2 steps) to 4.6 h (7 steps) on 16 vCPUs, summing to 20 h.", "Together these used 321 vCPU-hours."]}}